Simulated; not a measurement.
{"formula": "Rb2BaNpSe4", "space_group": "P2/m", "property": "Mössbauer parameters", "of": {"nucleus": "237Np"}, "method": {"name": "r²SCAN+rVV10", "program": "dft", "known_error": "In our tests its isomer shifts missed 6 measured ones by 6 mm/s on average, of a range of 92."}, "notes": ["The parameters are for atoms at rest. They are calculated with harder PAW data than usual. Velocities are for the γ ray of 59.54 keV. The coupling is eQVzz, for the ground level's tabulated quadrupole moment Q of +3886 mb (Stone, IAEA, INDC(NDS)-0833, 2021).", "The isomer shift is against NpAl₂, from the density at the nucleus by a straight line that is fitted to the measured shifts of 6 sites. So few sites, of which only one is in a metal, make the known error itself unsure. The one of Np(VI) was missed by 16 mm/s when it was left out of the fit. We haven't compared this nucleus's calculated couplings with measured ones.", "Spin–orbit coupling is left out, which can move the gradients at and beside Np. In our tests it moved some heavy elements' by next to nothing, and Bi's in Bi₂Se₃ by over half.", "The gradients are those of the magnetic state, whose order, uneven filling of the orbitals or slight distortion can give a site a gradient or an asymmetry that the structure's symmetry forbids.", "The remaining notes are on the crystal's structure and ground state.", "A partly filled 5f shell has several states in r²SCAN, and a calculation can end in one that is up to 0.1 eV per atom above the lowest, with another gap and another ranking of the magnetic orders.", "The ground state's moments on neptunium are the spins alone, without the orbital moments that spin–orbit coupling brings. The real moments on neptunium, and their order, may be quite different, or they may vanish.", "r²SCAN puts the filled 5f levels of neptunium too high and the empty ones too low, so the real gap may be much wider than r²SCAN's.", "r²SCAN+rVV10 can choose the wrong magnetic order, or give one to a crystal that really has none."], "caution": "The crystal's structure or ground state is in some doubt; see the notes after the results.", "values": {"sites": {"Np": {"isomer_shift_mm_per_s": 2, "quadrupole_coupling_mm_per_s": null}}}, "structure": {"cell": {"a": 7.934, "b": 4.421, "c": 8.207, "beta": 107.77}, "sites": [["Rb", "1a", 0, 0, 0], ["Rb", "1e", 0.5, 0.5, 0], ["Ba", "1f", 0, 0.5, 0.5], ["Np", "1g", 0.5, 0, 0.5], ["Se", "2m", 0.2748, 0, 0.7054], ["Se", "2n", 0.2934, 0.5, 0.3023]], "relaxed_in": "r²SCAN+rVV10", "starting_structure": "a calculated one from the Alexandria database"}, "ground_state": {"method": "r²SCAN+rVV10", "program": "dft", "energy_above_hull_meV_per_atom": 34, "magnetic_order": "ferromagnetic", "kind_of_order_is_decided_in_this_method": false}, "notes_on_the_results": {"notes": ["At Np the calculation gives a quadrupole coupling eQVzz of −32.80 mm/s, from Vzz = −16.8 at 19° to its shortest bond (to Se) and η = 0.53, with Vzz in 10²¹ V/m².", "No quadrupole coupling is given as a value, since the f shell may be partly filled, and this calculation can't be relied on for which of its orbitals are filled.", "No hyperfine field is given, since at Np it usually comes mostly from the 5f electrons' orbital moment, which needs spin–orbit coupling.", "The remaining notes are on the crystal's structure and ground state.", "The magnetic order is undecided, since the states that were compared may fill their orbitals differently."]}, "run_times": {"this_property": ["r²SCAN+rVV10 single point with electric field gradients (8 atoms, 140 k-points, spin-polarised, 800 eV cutoff): 2.2 min on 16 vCPUs (Intel Xeon)."]}}